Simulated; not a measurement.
{"formula": "Mn3Si3O10", "space_group": "C2/c", "property": "Bader charges", "method": {"name": "r²SCAN+U (U = 1.7 eV on Mn), with Bader's analysis of the density", "program": "our DFT code", "known_error": "In our tests on over 100 crystals, our DFT code's and VASP's mean charges of an element differed by 0.01 e in the median, and by about 0.3 e at most, in perchlorates, where our DFT code's match a calculation with all the electrons."}, "notes": ["Sites are numbered by element in the order of the structure's list, and are given only where an element's atoms differ by 0.05 e or more.", "A Bader charge is not an oxidation state: in a salt it's usually smaller, and in an alloy it also counts how the atoms share the space.", "Our own script averages the atoms' charges, and gives any maximum of the density on a bond between two like atoms of a non-metal or metalloid to those atoms.", "The remaining notes are on the crystal's structure and ground state.", "In our tests on oxides of divalent Mn or Ni, the gap in r²SCAN with a U was mostly too narrow, by up to 1.8 eV.", "r²SCAN+U can choose the wrong magnetic order, or give one to a crystal that really has none."], "caution": "The crystal's structure or ground state is in some doubt; see the notes after the results.", "structure": {"cell": {"a": 15.333, "b": 4.897, "c": 10.041, "beta": 93.13}, "sites": [["Mn", "4c", 0.25, 0.25, 0], ["Mn", "8f", 0.1543, 0.2196, 0.2697], ["Si", "4e", 0, 0.8058, 0.25], ["Si", "8f", 0.1424, 0.3026, 0.585], ["O", "8f", 0.0499, 0.3934, 0.6458], ["O", "8f", 0.0734, 0.0175, 0.8325], ["O", "8f", 0.1572, 0.0236, 0.1038], ["O", "8f", 0.159, 0.4104, 0.4358], ["O", "8f", 0.2161, 0.484, 0.6752]], "relaxed_in": "r²SCAN+U (U = 1.7 eV on Mn)", "starting_structure": "a calculated one from the Materials Project"}, "values": {"mean_charges_e": {"Mn": 1.78, "Si": 3.32, "O": -1.53}, "charges_of_unlike_sites_e": {"Mn1": 1.58, "Mn2": 1.87, "O1": -1.67, "O2": -1.45, "O3": -1.5, "O4": -1.5, "O5": -1.52}, "mean_basin_volumes_Å3": {"Mn": 9.3, "Si": 2.8, "O": 15.1}}, "ground_state": {"method": "r²SCAN+U", "program": "our DFT code", "energy_above_hull_meV_per_atom": 71, "magnetic_order": "antiferromagnetic", "kind_of_order_is_decided_in_this_method": false}, "notes_on_the_results": {"notes": ["The remaining notes are on the crystal's structure and ground state.", "The magnetic order is undecided, since the lowest states are too close to rank with confidence.", "The gap depends on the order: in r²SCAN+U and on the same k-points, another state, with a net moment of 5.0 μB per formula unit, has a gap that is 0.06 eV narrower."]}, "run_times": {"this_property": ["Our DFT code, r²SCAN+U single point with Bader charges (32 atoms, 108 k-points, spin-polarised): 2.2 min on 16 vCPUs (AMD EPYC)."]}}